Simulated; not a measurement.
{"material": "amorphous Ta₇₅Ti₁₅Ba₁₀ oxide", "nominal_atomic_percent": {"Ba": 3.05, "O": 69.47, "Ta": 22.9, "Ti": 4.58}, "how_its_cells_were_made": "The learned potential PET-MAD-S 1.6 cooled 6 melts of about 99 atoms (starting temperature 3800 to 4400 K) at 83 to 97 K/ps, with its pressure corrected to DFT's, to 45% of their starting temperature, and then to 300 K in a few ps. VASP, in r²SCAN+rVV10 without spin, then relaxed each glass's atoms and volume at 0 K. Springs kept the hot anions from pairing. So fast a quench leaves more disorder than a real glass has, and the composition may really crystallise or unmix.", "cell": "Number 2 of 6. One cell's values scatter about the glass's.", "atoms_in_the_cell": {"Ba": 3, "O": 71, "Ta": 24, "Ti": 4}, "structure": {"method": "A learned potential's quench, last relaxed in r²SCAN+rVV10 by our DFT code.", "cubic_cell_side_angstrom": 11.335, "positions_angstrom": {"Ba": [[3.39, 0.99, 6.36], [0.54, 5.81, 5.22], [9.3, 0.01, 2.05]], "O": [[5.85, 4.27, 7.46], [5.73, 2.29, 5.47], [8.66, 8.71, 6.43], [4.05, 6.24, 7.25], [10.36, 1.85, 8.61], [7.89, 3.18, 8.86], [0.44, 4.56, 0.56], [9.81, 11.18, 10.35], [2.26, 10.88, 10.04], [10.05, 4.33, 3.98], [1.75, 1.83, 8.26], [5.35, 4.9, 4.98], [4.66, 10.69, 8.87], [7.5, 6.18, 6.75], [5.56, 8.77, 10.81], [11.19, 8.56, 5.33], [6.78, 8.2, 8.53], [10.37, 4.39, 9.29], [8.28, 3.28, 5.97], [0.26, 9.41, 8.9], [4.75, 1.77, 2.68], [9.26, 2.53, 10.86], [10.19, 6.97, 0.07], [7.88, 9.45, 0.66], [3.97, 6.32, 0.7], [2.18, 1.0, 3.89], [0.28, 8.88, 11.28], [7.69, 8.89, 3.61], [10.9, 11.02, 6.82], [4.72, 11.18, 0.07], [8.29, 5.97, 9.36], [3.1, 9.01, 0.48], [2.96, 3.79, 1.12], [3.04, 6.72, 3.65], [1.6, 3.57, 9.99], [0.61, 1.3, 10.77], [9.03, 8.53, 9.61], [5.45, 7.34, 5.24], [2.17, 10.13, 6.44], [5.02, 7.86, 2.52], [7.27, 10.92, 9.47], [5.68, 1.55, 8.03], [4.02, 2.09, 10.18], [9.42, 1.21, 4.82], [1.09, 6.52, 9.86], [0.37, 10.93, 1.21], [6.62, 4.57, 11.03], [5.49, 4.93, 2.56], [0.83, 3.21, 2.72], [7.01, 7.01, 1.17], [11.3, 10.83, 3.79], [3.24, 8.11, 9.13], [9.1, 4.73, 0.82], [2.61, 0.9, 1.47], [7.21, 3.09, 3.32], [10.01, 8.61, 2.69], [10.33, 7.12, 7.99], [1.68, 6.75, 1.15], [3.32, 5.33, 9.78], [8.31, 1.07, 7.52], [11.2, 2.86, 6.53], [3.38, 10.05, 2.79], [11.01, 6.06, 2.57], [1.32, 8.73, 2.58], [3.41, 3.46, 4.04], [5.97, 10.52, 2.3], [1.49, 7.56, 7.2], [9.32, 6.65, 4.72], [1.43, 4.87, 7.62], [6.96, 1.58, 10.68], [9.64, 2.51, 2.36]], "Ta": [[11.16, 7.66, 1.59], [2.22, 5.13, 0.02], [5.78, 5.69, 0.86], [8.61, 4.4, 10.31], [8.7, 1.27, 9.63], [6.73, 8.83, 2.06], [6.9, 2.79, 7.23], [7.31, 9.21, 10.09], [0.39, 3.45, 8.41], [3.85, 9.52, 10.11], [5.43, 0.92, 9.84], [2.52, 2.51, 2.65], [10.05, 1.29, 6.69], [5.38, 3.19, 3.89], [3.04, 7.94, 1.98], [8.9, 2.92, 4.13], [8.38, 7.38, 7.86], [9.36, 8.38, 4.67], [1.43, 10.82, 2.79], [10.91, 7.67, 9.76], [0.38, 10.76, 10.6], [0.68, 9.3, 6.9], [10.57, 4.24, 1.95], [2.57, 6.38, 8.35]], "Ti": [[4.8, 6.44, 3.9], [4.36, 0.06, 1.86], [2.19, 1.77, 9.99], [5.7, 5.9, 6.52]]}}, "density": {"method": "The volume that VASP's r²SCAN+rVV10 gave after the learned potential's quench.", "known_error": "It was 4% from the measured density (root mean square) in 45 oxide glasses and dense films.", "g_per_cm3": 6.94}, "thermal_conductivity": {"method": "Calculated by the harmonic theory of Allen and Feldman, in r²SCAN+rVV10 without spin, by our plane-wave PAW DFT code. That relaxed the cell's atoms again at its volume, to 0.003 eV/Å, and found its force constants by perturbation theory, at 500 eV and Γ. They were interpolated to 4×4×4 wavevectors, with the long-ranged forces of the Born charges. A mode's diffusivity sums its couplings to the others by the heat flux, and we gave that sum's delta function a Gaussian's standard deviation of 1.1 meV, which is four spacings of the lower half of the modes. The modes have Bose–Einstein statistics, and the structure is frozen at every temperature. Anharmonicity, the long free paths of sound waves, any electrons' heat and a film's interfaces are left out.", "known_error": "It usually reads low, and it failed its check on films. For about 55 bulk oxide glasses at room temperature, it gave a median 0.8 of the measured value, and 0.65 to 1.1 for eight in ten. About a quarter of those were measured as diffusivities, which we multiplied by our own heat capacities. For 19 oxide and nitride films the median was 0.8 too, but that range was 0.5 to 1.6, and it predicted the changes between one laboratory's films no better than assuming none. In–Zn and In–Ga–Zn oxides read 0.45 to 0.75, and no oxide of Hf or Zr could be checked. Other temperatures are nearly unchecked, and the cold values can be much lower still, as Si₃N₄'s was at 100 K.", "at_300_k_w_per_m_k": 0.63, "along_x_y_and_z_at_300_k_w_per_m_k": [0.656, 0.661, 0.574], "by_temperature_w_per_m_k": {"100 K": 0.336, "150 K": 0.45, "200 K": 0.53, "250 K": 0.588, "300 K": 0.63, "400 K": 0.685, "500 K": 0.716, "600 K": 0.735}}, "dielectric_response": {"method": "Perturbation theory in r²SCAN+rVV10 by our DFT code, on a shifted 2×2×2 mesh, with the ions' part from the harmonic modes at Γ. One soft mode can dominate that part in a cell.", "known_error": "These weren't themselves checked against measurements. In 356 oxide cells both constants were a median 2% above those of a method in VASP, whose static constant erred by about 25% against measured oxides. That one was 1.6 to 1.8 times too high for five of nine films with much La or Zr, and only 0.4 to 0.6 of the four highest measured constants, those of Nb₂O₅, SrTa₂O₆, LaLuO₃ and a bismuth borate.", "electronic_dielectric_constant": 4.19, "static_dielectric_constant": 20.8, "mean_born_charges_e": {"Ba": 2.94, "O": -2.44, "Ta": 6.06, "Ti": 4.82}}, "run_times": ["r²SCAN+rVV10 relaxation, perturbation theory with a field and Allen–Feldman sums in our DFT code (102 atoms): 629 s on 16 vCPUs (AMD EPYC)."]}